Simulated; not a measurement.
{"material": "amorphous SiO₂/largely crystalline HfO₂ with an oxide layer of 75% Ti and 25% Lu", "family": "dipole layers between amorphous silica and largely crystalline hafnia", "design": {"dopant": "Ti", "codopant": "Lu", "share": 25}, "added_cations_1e14_per_cm2": {"Lu": 1.81, "Ti": 5.44}, "method": "Learned potentials made this structure. NEP89 quenched the two films, and PET-MAD relaxed them, and then, with every mass set to 25 u, melted the middle of the stack at 5000 K, held it at 3200 K for 4.5 ps, cooled it to 1400 K in 9 ps and then to 100 K, and relaxed it. r²SCAN at 500 eV (PAW, Γ point, dipole correction) then relaxed it for up to 12 steps, towards 0.12 eV/Å. Atoms tagged 0 stayed where the potentials put them, and those tagged 2 moved as one body. The undoped stacks' and crystalline oxides' values were calculated beforehand in the DFT code, with the same PAW files. A threshold shift is the vacuum step of a blank, which is the same stack with a layer of HfO₂, less this stack's.", "check_against_measurements": "This method missed its check: for six elements, differences between mean shifts were 0.32 V off, where 0.25 was allowed and predicting no change gives 0.44. That supports a large change's direction, and not its size. The other quantities are unchecked. No measured shift was compared for Lu. Measured with Ti alone, in other stacks: about +0.25 V for 1 nm of its oxide (Maeng et al., Applied Physics Letters 96, 082905, 2010).", "limits": "There is no silicon channel, gate metal or fixed charge, and the layer was put at the interface by hand. The potentials have no explicit long-range electrostatics. PET-MAD's energies favour large dipoles more than r²SCAN's do, so it probably exaggerates differences between layers. The slab's free faces can set its gap. The melt's height is fixed by an assumed volume for each oxide, which the added thickness mostly repeats.", "note": "This is one small glass. Its step scatters from glass to glass by 0.6 to 1.2 V, depending on the layer, so only the mean of many is a prediction. A state's shares are as the DFT code divides it among the atoms, and another division would give other shares.", "zero_of_the_shifts": "The blank only adds HfO₂ to HfO₂, which should shift nothing, yet its vacuum step lies 0.26 ± 0.05 V from that of the stack with no layer, for an unknown cause. So the zero of these shifts is unsure by about that much, and those from the blank were mostly more negative than the measured ones. This layer's mean shift is negative from the blank and positive from the stack with no layer, so the calculation doesn't show which way it moves a threshold.", "threshold_shift_of_all_cells_V": {"mean": -0.099, "standard_error": 0.064, "cells": 126, "mean_from_the_stack_with_no_layer": 0.167}, "r2SCAN": {"vacuum_step_hafnia_less_silica_eV": -0.978, "slab_gap_eV": 2.822, "highest_filled_state_shares": {"O": 0.95, "Si": 0.0, "Hf": 0.05, "Lu": 0.0, "Ti": 0.0}, "lowest_empty_state_shares": {"O": 0.2, "Si": 0.0, "Hf": 0.02, "Lu": 0.0, "Ti": 0.77}, "threshold_shift_V": -0.662, "largest_force_left_eV_per_angstrom": 0.083, "dopants": {"Lu": {"effective_coordination_number": 4.88, "oxygen_bond_angstrom": 2.188, "share_of_its_oxygens_on_Si": 0.0, "share_of_its_oxygens_on_Hf": 0.7}, "Ti": {"effective_coordination_number": 4.33, "oxygen_bond_angstrom": 1.86, "share_of_its_oxygens_on_Si": 0.29, "share_of_its_oxygens_on_Hf": 0.52}}, "Si_O_Si_bridges": 44, "oxygens_on_one_Si": 8, "O_O_bonds": 0}, "HSE06_on_that_structure": {"vacuum_step_hafnia_less_silica_eV": -1.034, "slab_gap_eV": 4.07}, "structure_from_the_learned_potentials": {"cell_angstrom": [10.5, 10.5, 29.0], "elements": "O O Si O Si O Si O O O O Si O Si O O Si O O O O O O Si O O O O Si O O O Si Si Si O O Si O O Si O Si O O Si Si O O Si O Si Si O Si Si O O O O O O O O O O O Si O O Si Si O O Hf Hf O O O Hf Hf O O O O Hf Hf O Hf O Hf Hf O O O O O O O Hf Hf O O O O O O O O O Hf Hf O O O Hf Hf O O Hf O Hf O O O O Hf O Hf Hf O Hf Hf O O O O O Hf O Hf O O O O O Lu O O O O Ti Ti O O Ti O O O O Ti O Lu O Ti Ti O", "tags": "00001100111011010101000000110000100001011011001110101111010001100100101011122122111212212221211121221111211112211212122221222111222112221212122111111111111111111111111", "positions_angstrom": [[2.664, 7.051, 7.48], [5.564, 3.476, 7.952], [6.219, 0.589, 6.982], [2.446, 10.055, 8.892], [4.678, 3.018, 11.947], [8.192, 10.16, 10.28], [6.163, 3.412, 6.451], [1.375, 8.033, 5.448], [9.898, 8.934, 17.804], [6.534, 7.004, 10.082], [9.76, 8.763, 11.811], [8.824, 4.387, 7.269], [4.861, 6.598, 12.1], [7.071, 3.336, 14.04], [7.292, 1.156, 8.094], [10.475, 6.307, 12.091], [5.41, 6.345, 5.958], [3.946, 7.217, 9.766], [6.736, 7.254, 5.648], [0.206, 10.327, 9.906], [0.376, 8.959, 7.699], [8.032, 5.595, 7.949], [9.531, 3.603, 8.51], [0.558, 3.048, 8.532], [3.46, 4.846, 8.53], [6.916, 9.828, 6.247], [8.043, 4.577, 13.73], [6.043, 0.933, 10.399], [0.179, 8.973, 6.101], [4.008, 6.889, 5.264], [3.392, 2.081, 8.552], [5.607, 4.732, 5.634], [3.935, 5.747, 13.15], [7.649, 8.38, 6.439], [3.836, 6.4, 8.407], [9.908, 4.815, 6.129], [5.872, 1.86, 5.985], [9.614, 10.182, 11.064], [5.21, 6.528, 7.556], [1.028, 7.9, 10.052], [9.819, 2.424, 11.033], [7.77, 8.082, 8.05], [5.148, 7.532, 10.806], [9.115, 6.87, 9.966], [9.162, 8.438, 5.802], [3.307, 0.58, 7.93], [7.804, 6.827, 9.039], [9.891, 1.035, 11.93], [3.69, 2.969, 15.163], [0.934, 4.253, 6.023], [3.719, 4.166, 12.66], [4.21, 3.451, 8.816], [7.491, 1.011, 9.7], [9.956, 6.336, 14.823], [1.073, 9.246, 9.111], [5.357, 0.169, 11.657], [0.987, 2.714, 5.402], [4.679, 3.448, 10.386], [1.383, 4.032, 7.553], [1.86, 5.415, 5.39], [4.829, 0.07, 7.678], [0.679, 2.708, 10.115], [8.405, 2.227, 10.239], [2.594, 0.757, 6.474], [7.766, 3.491, 6.47], [0.564, 4.165, 14.216], [0.278, 0.039, 5.594], [2.464, 6.873, 5.86], [4.998, 9.136, 11.156], [0.528, 1.597, 7.783], [10.248, 7.425, 10.976], [1.073, 1.298, 6.253], [10.23, 3.452, 19.953], [4.805, 6.872, 20.017], [8.975, 5.653, 19.668], [2.57, 8.688, 23.316], [1.1, 8.691, 21.922], [7.603, 1.828, 14.483], [9.071, 8.699, 21.715], [2.572, 1.686, 23.315], [8.86, 8.842, 19.649], [2.233, 8.861, 19.2], [10.265, 7.08, 20.122], [1.425, 10.439, 23.736], [4.689, 5.868, 14.585], [2.571, 5.184, 23.313], [10.488, 3.437, 22.2], [2.176, 0.606, 13.802], [7.825, 5.19, 23.3], [3.869, 6.937, 23.685], [5.234, 6.939, 22.21], [4.173, 1.517, 19.482], [3.868, 10.437, 23.69], [5.084, 3.3, 20.115], [7.385, 6.455, 16.266], [4.311, 7.919, 17.428], [9.071, 1.689, 21.718], [5.097, 0.632, 15.642], [1.103, 5.187, 21.917], [5.232, 10.438, 22.212], [4.362, 4.995, 19.377], [10.051, 1.515, 18.048], [4.287, 10.344, 18.018], [2.163, 10.408, 16.684], [3.817, 8.692, 21.73], [7.469, 2.122, 17.539], [9.44, 5.496, 17.671], [2.516, 4.446, 19.109], [7.851, 0.068, 19.489], [6.346, 8.69, 21.916], [5.235, 3.438, 22.209], [0.985, 10.142, 18.445], [7.766, 3.988, 19.154], [6.349, 1.687, 21.923], [2.175, 1.347, 19.199], [10.49, 6.939, 22.198], [4.127, 8.7, 19.45], [9.122, 6.942, 23.668], [6.678, 10.436, 23.734], [7.824, 8.69, 23.301], [9.074, 5.19, 21.715], [5.426, 6.698, 16.175], [1.424, 3.439, 23.736], [9.12, 10.441, 23.678], [3.821, 1.685, 21.729], [4.3, 1.4, 12.068], [0.174, 4.937, 16.143], [4.342, 2.583, 17.793], [7.826, 1.687, 23.305], [10.486, 10.441, 22.202], [3.869, 3.434, 23.685], [8.863, 1.504, 16.116], [8.548, 1.912, 19.373], [6.349, 5.19, 21.915], [6.679, 3.442, 23.731], [1.427, 6.936, 23.731], [5.462, 5.212, 17.647], [9.119, 3.44, 23.671], [1.229, 3.025, 18.687], [3.82, 5.184, 21.729], [7.541, 4.401, 17.179], [1.102, 1.69, 21.92], [6.68, 6.94, 23.729], [10.407, 10.277, 20.108], [9.732, 3.676, 11.991], [7.762, 7.166, 19.348], [9.04, 7.988, 16.019], [2.781, 8.629, 15.092], [6.083, 3.164, 12.767], [0.149, 1.076, 15.344], [5.636, 8.699, 15.369], [9.774, 5.012, 13.198], [1.374, 10.132, 14.978], [8.092, 9.991, 15.638], [0.227, 8.673, 14.767], [4.973, 2.475, 16.145], [1.277, 3.347, 16.734], [1.718, 6.266, 16.182], [6.323, 3.728, 15.504], [5.068, 10.377, 20.19], [3.988, 9.546, 16.427], [9.044, 3.552, 16.072], [1.745, 2.502, 14.657], [6.279, 10.36, 12.968], [6.47, 10.245, 14.755], [1.564, 7.244, 14.712], [2.473, 6.424, 13.341]]}, "structure_after_r2SCAN": {"cell_angstrom": [10.5, 10.5, 29.0], "elements": "O O Si O Si O Si O O O O Si O Si O O Si O O O O O O Si O O O O Si O O O Si Si Si O O Si O O Si O Si O O Si Si O O Si O Si Si O Si Si O O O O O O O O O O O Si O O Si Si O O Hf Hf O O O Hf Hf O O O O Hf Hf O Hf O Hf Hf O O O O O O O Hf Hf O O O O O O O O O Hf Hf O O O Hf Hf O O Hf O Hf O O O O Hf O Hf Hf O Hf Hf O O O O O Hf O Hf O O O O O Lu O O O O Ti Ti O O Ti O O O O Ti O Lu O Ti Ti O", "tags": "00001100111011010101000000110000100001011011001110101111010001100100101011122122111212212221211121221111211112211212122221222111222112221212122111111111111111111111111", "positions_angstrom": [[2.664, 7.051, 7.48], [5.564, 3.476, 7.952], [6.219, 0.589, 6.982], [2.446, 10.055, 8.892], [4.766, 3.002, 11.944], [8.201, 10.156, 10.27], [6.163, 3.412, 6.451], [1.375, 8.033, 5.448], [10.136, 8.959, 17.75], [6.559, 6.999, 10.072], [9.763, 8.76, 11.794], [8.824, 4.387, 7.269], [4.946, 6.574, 12.087], [7.182, 3.334, 14.022], [7.292, 1.156, 8.094], [10.562, 6.318, 12.052], [5.41, 6.345, 5.958], [3.966, 7.209, 9.77], [6.736, 7.254, 5.648], [0.205, 10.334, 9.901], [0.376, 8.959, 7.699], [8.032, 5.595, 7.949], [9.531, 3.603, 8.51], [0.558, 3.048, 8.532], [3.46, 4.846, 8.53], [6.916, 9.828, 6.247], [8.127, 4.598, 13.727], [6.049, 0.92, 10.371], [0.179, 8.973, 6.101], [4.008, 6.889, 5.264], [3.392, 2.081, 8.552], [5.607, 4.732, 5.634], [4.042, 5.724, 13.148], [7.649, 8.38, 6.439], [3.836, 6.4, 8.407], [9.908, 4.815, 6.129], [5.872, 1.86, 5.985], [9.618, 10.185, 11.058], [5.21, 6.528, 7.556], [1.052, 7.914, 10.041], [9.822, 2.428, 11.02], [7.77, 8.082, 8.05], [5.18, 7.524, 10.799], [9.142, 6.871, 9.953], [9.162, 8.438, 5.802], [3.307, 0.58, 7.93], [7.823, 6.826, 9.036], [9.893, 1.041, 11.922], [3.804, 2.914, 15.093], [0.934, 4.253, 6.023], [3.817, 4.149, 12.664], [4.21, 3.451, 8.816], [7.502, 1.004, 9.69], [10.078, 6.332, 14.764], [1.074, 9.257, 9.106], [5.412, 0.152, 11.649], [0.987, 2.714, 5.402], [4.705, 3.428, 10.38], [1.383, 4.032, 7.553], [1.86, 5.415, 5.39], [4.829, 0.07, 7.678], [0.69, 2.702, 10.109], [8.406, 2.224, 10.231], [2.594, 0.757, 6.474], [7.766, 3.491, 6.47], [0.639, 4.135, 14.138], [0.278, 0.039, 5.594], [2.464, 6.873, 5.86], [5.024, 9.123, 11.164], [0.528, 1.597, 7.783], [10.275, 7.435, 10.956], [1.073, 1.298, 6.253], [10.508, 3.464, 19.904], [5.074, 6.907, 19.969], [9.239, 5.67, 19.616], [2.866, 8.708, 23.259], [1.396, 8.712, 21.865], [7.732, 1.831, 14.462], [9.367, 8.72, 21.658], [2.868, 1.707, 23.258], [9.13, 8.855, 19.608], [2.482, 8.894, 19.147], [10.546, 7.076, 20.062], [1.721, 10.46, 23.679], [4.808, 5.845, 14.571], [2.867, 5.205, 23.256], [10.784, 3.458, 22.143], [2.274, 0.582, 13.71], [8.121, 5.21, 23.243], [4.165, 6.957, 23.628], [5.53, 6.959, 22.153], [4.408, 1.54, 19.426], [4.164, 10.458, 23.634], [5.327, 3.321, 20.051], [7.564, 6.458, 16.234], [4.519, 7.914, 17.379], [9.367, 1.709, 21.661], [5.25, 0.585, 15.55], [1.399, 5.207, 21.86], [5.528, 10.459, 22.155], [4.583, 5.028, 19.376], [10.291, 1.524, 17.996], [4.523, 10.353, 17.951], [2.385, 10.434, 16.623], [4.113, 8.713, 21.673], [7.697, 2.1, 17.554], [9.618, 5.494, 17.612], [2.762, 4.44, 19.044], [8.12, 0.071, 19.469], [6.642, 8.71, 21.859], [5.531, 3.458, 22.152], [1.232, 10.168, 18.384], [8.02, 3.994, 19.144], [6.645, 1.707, 21.866], [2.416, 1.38, 19.119], [10.786, 6.959, 22.141], [4.37, 8.726, 19.403], [9.418, 6.962, 23.611], [6.974, 10.457, 23.677], [8.12, 8.71, 23.244], [9.37, 5.211, 21.658], [5.613, 6.675, 16.143], [1.72, 3.459, 23.679], [9.416, 10.462, 23.621], [4.117, 1.706, 21.672], [4.384, 1.389, 12.094], [0.298, 4.927, 16.064], [4.579, 2.583, 17.722], [8.122, 1.708, 23.248], [10.782, 10.462, 22.146], [4.165, 3.454, 23.628], [9.02, 1.5, 16.095], [8.828, 1.912, 19.359], [6.645, 5.21, 21.858], [6.975, 3.462, 23.674], [1.723, 6.956, 23.674], [5.682, 5.221, 17.641], [9.415, 3.46, 23.614], [1.46, 3.041, 18.594], [4.116, 5.205, 21.672], [7.705, 4.388, 17.184], [1.398, 1.71, 21.864], [6.976, 6.961, 23.672], [10.684, 10.299, 20.058], [9.736, 3.703, 11.938], [8.036, 7.191, 19.305], [9.204, 8.0, 16.002], [2.945, 8.617, 15.061], [6.184, 3.149, 12.751], [0.319, 1.062, 15.335], [5.831, 8.661, 15.304], [9.85, 5.03, 13.163], [1.539, 10.125, 14.937], [8.259, 9.998, 15.602], [0.378, 8.674, 14.726], [5.11, 2.431, 16.053], [1.453, 3.375, 16.643], [1.823, 6.279, 16.15], [6.45, 3.716, 15.493], [5.314, 10.406, 20.128], [4.184, 9.53, 16.382], [9.18, 3.542, 16.023], [1.851, 2.49, 14.578], [6.416, 10.347, 12.904], [6.638, 10.208, 14.695], [1.712, 7.252, 14.682], [2.574, 6.39, 13.31]]}, "run_times": ["melt and quench of 2 cells with the learned potential PET-MAD, 64 runs (167 atoms): 2,076 to 5,847 s each on 4 vCPUs (AMD EPYC, Intel Xeon).", "r²SCAN relaxation, 128 runs (167 atoms): 122 to 1,165 s each on 16 vCPUs (AMD EPYC, Intel Xeon).", "HSE06 single point, 4 runs (167 atoms): 754 to 1,381 s each on 16 vCPUs (Intel Xeon)."]}